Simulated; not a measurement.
{"formula": "YRhZn11", "space_group": "C2/m", "property": "Bader charges", "method": {"name": "r²SCAN, with Bader's analysis of the density", "program": "our DFT code", "known_error": "In our tests on over 100 crystals, our DFT code's and VASP's mean charges of an element differed by 0.01 e in the median, and by about 0.3 e at most, in perchlorates, where our DFT code's match a calculation with all the electrons."}, "notes": ["Sites are numbered by element in the order of the structure's list, and are given only where an element's atoms differ by 0.05 e or more.", "A Bader charge is not an oxidation state: in a salt it's usually smaller, and in an alloy it also counts how the atoms share the space.", "Our own script averages the atoms' charges, and gives any maximum of the density on a bond between two like atoms of a non-metal or metalloid to those atoms.", "Electrons between the atoms, as in an electride, count as an atom's unless the density has a maximum there."], "values": {"mean_charges_e": {"Y": 1.66, "Rh": -0.95, "Zn": -0.06}, "charges_of_unlike_sites_e": {"Zn1": 0.04, "Zn2": -0.19, "Zn3": -0.1, "Zn4": 0.0}, "mean_basin_volumes_Å3": {"Y": 15.9, "Rh": 18.4, "Zn": 14.8}}, "structure": {"cell": {"a": 5.072, "b": 12.521, "c": 6.67, "beta": 111.56}, "sites": [["Y", "2a", 0, 0, 0], ["Rh", "2c", 0, 0, 0.5], ["Zn", "2d", 0, 0.5, 0.5], ["Zn", "4e", 0.25, 0.25, 0], ["Zn", "8j", 0.1093, 0.3906, 0.2177], ["Zn", "8j", 0.1592, 0.1747, 0.356]], "relaxed_in": "r²SCAN", "starting_structure": "a calculated one from the Alexandria database"}, "ground_state": {"method": "r²SCAN", "program": "our DFT code", "energy_above_hull_meV_per_atom": 32, "magnetic_order": "none"}, "run_times": {"this_property": ["Our DFT code, r²SCAN single point with Bader charges (13 atoms, 450 k-points): 21 s on 16 vCPUs (AMD EPYC)."]}}